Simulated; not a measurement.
{"formula": "CaMnAs2", "space_group": "Fmm2", "property": "altermagnetism and spin splitting", "method": {"name": "r²SCAN", "program": "The DFT code and BoltzTraP2 26.3.1", "known_error": "Its classing of a given order agreed with a second analysis for all 137 antiferromagnets in our tests, and r²SCAN overstated the largest splitting by 40% in the one metal that we set against photoemission (Yang et al., arXiv:2405.12575)."}, "notes": ["The remaining notes are on the crystal's structure and ground state.", "r²SCAN can give a metal moments that are too large, or that the real one lacks, and can choose the wrong order."], "caution": "The crystal's structure or ground state is in some doubt; see the notes after the results.", "values": {"is_altermagnet": true, "largest_spin_moment_within_a_sphere_μB": 3.83, "wave_type": "d", "mean_splitting_in_the_top_1_eV_of_filled_states_eV": 0.008, "mean_splitting_in_the_bottom_1_eV_of_empty_states_eV": 0.006, "largest_splitting_in_those_filled_states_eV": 0.076, "largest_spin_polarisation_of_a_current_percent": null, "is_clearly_below_other_sorts_of_order": true, "best_other_order_less_best_altermagnet_meV_per_magnetic_atom": 1.2}, "structure": {"cell": {"a": 5.69, "b": 21.201, "c": 5.63}, "sites": [["Ca", "8c", 0, 0.1094, 0], ["Mn", "8b", 0.25, 0.25, 0.2516], ["As", "8c", 0, 0.1765, 0.5016], ["As", "8d", 0.2171, 0, 0.2728]], "relaxed_in": "r²SCAN", "starting_structure": "a calculated one from the Alexandria database"}, "ground_state": {"method": "r²SCAN", "program": "dft", "energy_above_hull_meV_per_atom": 9, "magnetic_order": "antiferromagnetic"}, "notes_on_the_results": {"notes": ["In the calculated order, spins are opposed in all of the Mn–Mn pairs at 2.81 Å and in all at 2.84 Å. The real crystal's pattern can be another.", "It is an altermagnet, of d-wave type. No translation or inversion takes one spin's atoms to the other's, but a mirror does. So the two spins' bands are split, with a sign that changes across two surfaces through Γ. Of the orders that were searched, the best that isn't an altermagnet lies 1.4 meV per Mn higher. That compares the best order of each sort on the structure and k-points of the search's rougher runs, and so leaves out what each gains by relaxing. The two oppose about the same shares of the near pairs of spins, so a list of orders by those shares may show them as one. An order that alternates from cell to cell is no altermagnet. For each of the 4 distinct ways to double the cell, the one that is most like this order was also run, with no atom moved from this order's own relaxed structure. The lowest of those, which alternates across the (010) planes, lies 1.2 meV per Mn higher. The energy that is given for the best other order counts the lowest of the doubled cells too.", "The splittings leave out spin–orbit coupling, and are between each band and the same band of the other spin at its k-point. A mean splitting is over a mesh of 1,009 k-points that is skewed to keep off the planes where symmetry allows no splitting. The largest splitting found in the top 1 eV of the filled states is 0.076 eV, between −1.07 and −0.99 eV from the Fermi level, at a point near k = (0.44, 0.33, 0.39). Bands are paired in order of energy, which understates a splitting where they cross. By BoltzTraP2, at 300 K and with one relaxation time for both spins, a current is polarised by 0% at most, which is less than the k-mesh resolves. The k-mesh may not resolve this, with under 0.05 states per eV per atom at the Fermi level. The figure isn't given as a value. Here k is in the reciprocal axes of the conventional cell.", "The remaining notes are on the crystal's structure and ground state.", "The ground state's bands, in r²SCAN, touch or overlap only slightly, and that functional can close a real gap."]}, "run_times": {"this_property": ["r²SCAN single point with band energies (8 atoms, 243 k-points, bands at 504 k-points, spin-polarised): 80 s on 16 vCPUs (Intel Xeon).", "BoltzTraP2, band interpolation and Boltzmann transport for one spin (8 atoms, 5 bands, 184 irreducible k-points): 3 s on 16 vCPUs (AMD EPYC).", "r²SCAN single point (8 atoms, 200 k-points, spin-polarised): 55 s on 4 vCPUs (Intel Xeon).", "r²SCAN single point, 4 runs (16 atoms, 100 k-points, spin-polarised): 19 to 60 s each on 16 vCPUs (Intel Xeon), summing to 2.1 min.", "Together these used 59 vCPU-minutes."]}}